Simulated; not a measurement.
{"formula": "RbNpNbO6", "space_group": "Imma", "property": "altermagnetism and spin splitting", "method": {"name": "r²SCAN+U (U = 1 eV on Np)", "program": "dft", "known_error": "Its classing of a given order agreed with a second analysis for all 137 antiferromagnets in our tests, so it is as sure as the calculated order and structure."}, "notes": ["The values leave out spin–orbit coupling.", "The remaining notes are on the crystal's structure and ground state.", "The moments on neptunium are the spins alone, without the orbital moment, which opposes the spin and is usually as large or larger. The real moments on neptunium, and their order, may be quite different, or they may vanish.", "With spin–orbit coupling a gap in r²SCAN+U is usually too narrow, so it needn't be nearer the real one than the gap without.", "r²SCAN+U can choose the wrong magnetic order, or give one to a crystal that really has none."], "caution": "The crystal's structure or ground state is in some doubt; see the notes after the results.", "values": {"is_altermagnet": false, "largest_spin_moment_within_a_sphere_μB": 1.05, "best_other_order_less_best_altermagnet_meV_per_magnetic_atom": -1.4}, "structure": {"cell": {"a": 7.414, "b": 7.767, "c": 10.669}, "sites": [["Rb", "4e", 0, 0.25, 0.6095], ["Np", "4a", 0, 0, 0], ["Nb", "4c", 0.25, 0.25, 0.25], ["O", "4e", 0, 0.25, 0.3065], ["O", "4e", 0, 0.25, 0.9248], ["O", "16j", 0.1958, 0.0663, 0.1249]], "relaxed_in": "r²SCAN+U (U = 1 eV on Np)", "starting_structure": "a calculated one from the Alexandria database"}, "ground_state": {"method": "r²SCAN+U", "program": "dft", "energy_above_hull_meV_per_atom": 34, "magnetic_order": "antiferromagnetic"}, "notes_on_the_results": {"notes": ["In the calculated order, spins are opposed in all of the Np–Np pairs at 3.88 Å. The real crystal's pattern can be another.", "It isn't an altermagnet, since a translation takes one spin's atoms to the other's, which makes the two spins' bands the same at every k-point. Of the orders that were searched, the best altermagnet lies 1.4 meV per Np higher. That compares the best order of each sort on the structure and k-points of the search's rougher runs, and so leaves out what each gains by relaxing.", "The remaining notes are on the crystal's structure and ground state.", "The ground state's band edges weren't searched for again with spin–orbit coupling, so its gap with that may be too wide."]}}